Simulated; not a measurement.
{"formula": "K2Mg(H2P2O7)2·2H2O", "space_group": "P-1", "property": "lattice thermal conductivity", "of": {"temperature_K": 600}, "method": {"name": "the phonons' Boltzmann equation with three-phonon, four-phonon and isotope scattering, and wave-like tunnelling between branches, on forces from r²SCAN", "program": "The DFT code, phono3py 4.13 and FourPhonon 1.3, with our own scripts for the force constants", "known_error": "In our tests near 300 K, some in PBEsol, crystals that were too anharmonic for this method or had imaginary modes came out at 0.3 to 4 times the measured value."}, "notes": ["An element's sites are numbered in the order in which the structure lists them.", "Wavevectors q are in the reciprocal axes of the conventional cell.", "The remaining notes are on the crystal's structure and ground state.", "The gap in r²SCAN is typically 20 to 30% too narrow, by our tests."], "caution": "Some of these results are doubtful; see the notes after them.", "structure": {"cell": {"a": 6.829, "b": 7.374, "c": 7.58, "alpha": 80.6, "beta": 72.13, "gamma": 82.76}, "sites": [["K", "2i", 0.3832, 0.7593, 0.2063], ["Mg", "1a", 0, 0, 0], ["H", "2i", 0.118, 0.3119, 0.782], ["H", "2i", 0.1298, 0.1748, 0.6406], ["H", "2i", 0.2552, 0.4499, 0.0288], ["H", "2i", 0.4463, 0.2259, 0.4248], ["P", "2i", 0.1772, 0.2237, 0.2532], ["P", "2i", 0.2514, 0.6845, 0.7413], ["O", "2i", 0.056, 0.2047, 0.7668], ["O", "2i", 0.0642, 0.7269, 0.6483], ["O", "2i", 0.2005, 0.1032, 0.1053], ["O", "2i", 0.2372, 0.8215, 0.8712], ["O", "2i", 0.2477, 0.4852, 0.83], ["O", "2i", 0.2644, 0.1432, 0.4108], ["O", "2i", 0.2707, 0.4125, 0.1609], ["O", "2i", 0.4365, 0.7101, 0.5601]], "relaxed_in": "r²SCAN", "starting_structure": "a measured one from the Crystallography Open Database"}, "values": {"conductivity_W_per_m_K": null}, "ground_state": {"method": "r²SCAN", "program": "dft", "energy_above_hull_meV_per_atom": 0, "magnetic_order": "none"}, "notes_on_the_results": {"notes": ["The conductivity isn't settled, since the calculation gives its phonons a mean width of 18.8% of their frequencies, counting none as over 100%, which is too wide for the method, whose limit is 8%. That width may be the method's error, since the crystal has stiff bonds, with phonons up to 3471 cm⁻¹, and where such bonds swing, as in a molecular ion, this method can overstate four-phonon scattering. Without four-phonon scattering, whose calculated rates are unsure once they are so high, the mean width would be 5.7%. The fitted force constants give no imaginary phonon.", "The solution itself came to 1.25 W/(m K), as a mean over directions. That and the figures below may be far off, and count as no values. In our tests, crystals that were too anharmonic mostly came out at 0.4 to 0.9 times their measured conductivities, but CuI at 4 times. The force constants were fitted to the forces in 142 randomly displaced supercells, with Born charges found by perturbation theory with r²SCAN.", "By direction, the solution came to 1.27 W/(m K) along a, 1.25 along b and 1.44 along c, and its principal values are 0.93, 1.22 and 1.61. The lowest lies 39° from the normal to b and c.", "The heat capacity is 2.72 MJ/(m³ K). In displacements as large as classical thermal motion's, the cubic forces are 22% of the harmonic ones. The strongest bonds set that figure, which says little of a loosely held atom. Over all the modes, most of which carry little heat, the phonons' widths are on average 18.8% of their frequencies, and would be 5.7% without four-phonon scattering. Four-phonon collisions make 42% of the scattering of those that carry the heat.", "Half of the heat is carried by phonons below 46 cm⁻¹, and nine tenths below 431, in a spectrum that reaches 3471 and whose widest gap runs from 1679 to 2537. Half is carried by free paths of over 1.8 nm, in modes that hold 0.84% of the heat capacity. Half is carried by phonons that are faster than 2.0 km/s, and half by those that live longer than 0.80 ps. These medians follow whichever modes still carry the heat, so more scattering can raise them.", "By frequency, in steps of 100 cm⁻¹ from zero, the shares of the heat are 71, 9, 4, 4, 3 and 3%, with 5% above 600. By branch, counted from the lowest at each wavevector, the first 6 carry 25, 27, 11, 2, 2 and 1%, and the other 87 together 32%.", "These are the 8 modes with the largest shares of the heat on this mesh of 175 wavevectors, each with its number of equivalent wavevectors, its frequency, speed and lifetime, and their joint share: branch 2 at q = (1/7, 0, 1/5), ×2, 35 cm⁻¹, 3.4 km/s, 2.4 ps, 2.9%; branch 1 at q = (0, 0, 1/5), ×2, 14 cm⁻¹, 1.9 km/s, 7.6 ps, 2.8%; branch 1 at q = (1/7, 0, 0), ×2, 14 cm⁻¹, 2.1 km/s, 7.6 ps, 2.7%; branch 2 at q = (0, 1/5, 0), ×2, 19 cm⁻¹, 2.2 km/s, 4.6 ps, 2.6%; branch 2 at q = (1/7, 0, 0), ×2, 18 cm⁻¹, 2.9 km/s, 3.5 ps, 2.4%; branch 3 at q = (0, 1/5, 0), ×2, 40 cm⁻¹, 3.1 km/s, 1.9 ps, 2.0%; branch 1 at q = (1/7, 1/5, 0), ×2, 22 cm⁻¹, 2.2 km/s, 4.1 ps, 1.9%; branch 2 at q = (1/7, 1/5, 1/5), ×2, 40 cm⁻¹, 3.0 km/s, 2.0 ps, 1.8%. The modes nearest Γ also stand for the longer waves that the mesh misses, so their shares, and those of the lowest frequencies, depend on the mesh. The four-phonon rates are sampled at random, so the lifetime and share of a mode that is scattered mostly that way can be far off.", "It would be 21% higher without four-phonon scattering, the same with one isotope of each element, and the same by relaxation times. Tunnelling between modes gives 81% of it, or 1.0 W/(m K), which is left out of the shares of the heat above. Our own correction for the longest sound waves, which phono3py's mesh samples poorly, gives 3% of the conductivity. In grains of 100 nm, whose walls scatter every phonon, it is 1.24 W/(m K), or 99% as much. That includes 1.0 W/(m K) of tunnelling, which was calculated again with the walls' scattering added to the modes' widths. Of the heat in those grains, tunnelling aside, half is carried below 47 cm⁻¹ and nine tenths below 455, and the lowest three branches carry 61%. With tunnelling, the conductivity within such a grain is 1.27 W/(m K) along a, 1.24 along b and 1.43 along c. Tunnelling isn't calculated again for the mean values without four-phonon scattering and with one isotope of each element, but is held at 1.0 W/(m K).", "By the fitted force constants, the lowest optical mode at Γ is 53 cm⁻¹, with 65% of its kinetic energy on O (12% on O6 and 11% on O7) and 30% on P (17% on P1 and 13% on P2); and the lowest mode of the waves that double the cell, at q = (0, 0, 1/2), is 27 cm⁻¹, moving the atoms mostly along a, with 51% of its kinetic energy on O, 25% on P (13% on P1 and 13% on P2) and 17% on K. Under 40 cm⁻¹ the fit can be off by tens of cm⁻¹, and can hide a weak instability. A mode can be low because its atoms are heavy, so these shares needn't show which atom is held most loosely.", "At 600 K its phonons are strongly damped. Heat then also shifts their frequencies, which is left out, and can change the value by a third or more. The widths and the four-phonon share may be too high, and the conductivity too low, since the crystal has stiff bonds, with phonons up to 3471 cm⁻¹, and where such bonds swing, as in a molecular ion, this method can overstate four-phonon scattering. Hydrogen's zero-point motion is large, and its effect on the force constants is left out. In our test, r²SCAN gave LiH 1.5 times its measured conductivity, and NaH 3 times a pressed pellet's.", "A separate calculation of its harmonic spectrum, by frozen waves, found no imaginary mode at its own wavevectors."]}, "run_times": {"this_property": ["Drawing of randomly displaced supercells: 7 s on 4 vCPUs (AMD EPYC).", "r²SCAN single point, 144 runs: from 6 s (93 atoms, 4 k-points) to 26 s (155 atoms, 2×2×2 k-mesh) on 16 vCPUs (AMD EPYC), summing to 30 min.", "r²SCAN single point, 2 runs (93 atoms, 2 k-points): 14 to 16 s each on 4 vCPUs (AMD EPYC).", "r²SCAN DFPT permittivity and Born charges with their ground state (31 atoms, 36 k-points, further k-points of its own for the field's response): 19 s on 16 vCPUs (AMD EPYC).", "phono3py and FourPhonon, phonon Boltzmann transport with three-phonon scattering and randomly sampled four-phonon processes, after a fit of force constants to given forces (31 atoms, 175 three-phonon q-points): 27 min on 32 vCPUs (AMD EPYC).", "Together these used 23 vCPU-hours."]}}